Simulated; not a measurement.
{"formula": "CsTl", "space_group": "Fddd", "property": "surface energy and band edges", "of": {"face": "(0 1 0)", "termination": "Cs (out of CsTl), with Tl (out of CsTl) at 0.10 Å and Cs4Tl4 at 1.95 Å beneath it as cut"}, "method": {"name": "r²SCAN on a slab", "program": "dft"}, "notes": ["The cut isn't flat, but goes round some atoms.", "The cut breaks 13.0 Cs–Tl (3.77 to 4.47 Å) and 9.1 Cs–Cs (4.22 to 4.86 Å) bonds per nm², for the two new faces together.", "The slab is bare and stoichiometric. A learned potential (PET-OMat) chose its cut and starting positions, from which r²SCAN relaxed it.", "The values leave out spin–orbit coupling."], "caution": "Some of these results are doubtful; see the notes after them.", "values": {"surface_energy_J_per_m2": null, "ionisation_energy_eV": null, "electron_affinity_eV": null}, "structure": {"origin_choice": 2, "cell": {"a": 9.43, "b": 15.169, "c": 32.697}, "sites": [["Cs", "16f", 0.125, 0.2538, 0.125], ["Cs", "16g", 0.125, 0.125, 0.2749], ["Cs", "16g", 0.125, 0.125, 0.466], ["Tl", "16f", 0.125, 0.5027, 0.125], ["Tl", "32h", 0.0596, 0.3719, 0.9283]], "relaxed_in": "r²SCAN", "starting_structure": "a calculated one from the Open Quantum Materials Database", "slab": {"atoms": 48, "thickness_A": 15.2, "surface_cell": {"a": 9.43, "b": 17.02, "gamma": 106.1}}}, "ground_state": {"method": "r²SCAN", "program": "dft", "energy_above_hull_meV_per_atom": 0, "magnetic_order": "none"}, "notes_on_the_results": {"notes": ["More than 3.5 Å below the face, neighbouring atoms move 0.5 Å against each other as the slab relaxes, so it may no longer be a piece of this crystal. So its figures are unreliable, and none is given as a value.", "The remaining notes are on the crystal's structure and ground state.", "The ground state's band edges weren't searched for again with spin–orbit coupling, so its gap with that may be too wide.", "In r²SCAN, a gap as narrow as this crystal's is often half the real one, or less."], "on_the_method": {"known_error": "None applies, since it gives no value."}}, "run_times": {"this_property": ["The learned potential PET-OMat, first guess at the structure, which DFT may not use (24 atoms): 7 s on 4 vCPUs (AMD EPYC).", "The learned potential PET-OMat, screening and relaxations of candidate slabs, 3 runs (at most 128 atoms): from 50 s (1 face) to 7.5 min (14 faces) on 16 vCPUs (Intel Xeon), summing to 10 min.", "r²SCAN relaxation in a fixed cell, 8 runs (cell with vacuum): from 23 s (24 atoms, 9 k-points, 4 steps) to 2.3 min (48 atoms, 6 k-points, 15 steps) on 16 vCPUs (AMD EPYC), summing to 9.5 min.", "r²SCAN single point, 13 runs: from 14 s (24 atoms, 30 k-points) to 2.3 min (72 atoms, 24 k-points, cell with vacuum) on 16 vCPUs, summing to 9.5 min.", "r²SCAN single point (24 atoms, 4 k-points, cell with vacuum): 16 s on 4 vCPUs (AMD EPYC).", "r²SCAN single point with band energies, 3 runs (cell with vacuum): from 88 s (48 atoms, 16 k-points, bands at 20 k-points) to 3.7 min (72 atoms, 24 k-points, bands at 14 k-points) on 16 vCPUs, summing to 8.8 min.", "r²SCAN single point with band energies (24 atoms, 15 k-points, bands at 1 k-point): 16 s on 4 vCPUs (AMD EPYC).", "HSE06 single point with band energies (24 atoms, 9 k-points, bands at 4 k-points): 36 s on 32 vCPUs (AMD EPYC).", "HSE06 single point, 3 runs (cell with vacuum): from 64 s (24 atoms, 4 k-points) to 7.0 min (48 atoms, 6 k-points) on 16 vCPUs (AMD EPYC), summing to 9.7 min.", "Together these used 13 vCPU-hours.", "These runs were for 4 cuts of its faces together."]}}